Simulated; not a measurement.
{"fragment": "CH2CHC", "formula": "C3H3", "face": "γ-TiAl(110)", "about": "Part of a network of reactions for the thermal atomic layer deposition of TiAl on itself. The slab was cut from the crystal at rev-vdW-DF2's lattice (a = 2.808, c = 4.064 Å), and is 8.4 Å thick, with its lowest 57% of atoms held and Al outermost. Its indices are those of the usual four-atom cell, whose a is √2 times that one. In rev-vdW-DF2 it had the lowest surface energy, by only 1 to 3%, of 8 endings of 5 low-index faces that aren't polar, each in its smallest cell, at chemical potentials midway between those of the film's equilibria with its two neighbouring solids. In rev-vdW-DF2's tests of this slab with Cl, CO and an adatom, a finer k-mesh than the energies' moved an energy of adsorption by up to 0.02 eV (1.3%), a wider cell (where the site was the same) by 0.02 eV (1.4%), and more held layers by 0.09 eV (6.0%), where the percentages are of those energies' mean size. The film is taken to be this form of the crystal, though it may grow in another, or be amorphous. The clean slab has no moment in rev-vdW-DF2, but r²SCAN+rVV10 has a magnetic state that is 5 meV an atom lower, which isn't used.", "method": "Plane-wave PAW DFT. rev-vdW-DF2 made the structures and vibrations, from starts that learned potentials proposed, and r²SCAN+rVV10, optB88-vdW and RPBE are single points on those structures. optB88-vdW is close kin to rev-vdW-DF2, so their agreement shows little, and RPBE has no dispersion, so it binds large fragments too weakly. A star marks what is adsorbed. Each fragment is alone in its cell on a clean face, where a film that grows is crowded and rough. Energies are electronic, with no zero-point energy unless they say so. The slab is Al48Ti36, with its lowest 48 atoms held, in a cell of 1.37 nm² by 25 Å, with a dipole correction. Its k-mesh is 2×2 shifted for structures and 3×3 for energies, which are extrapolated from a Gaussian smearing of 0.2 eV. Each energy had a search for lower electronic states. rev-vdW-DF2's also tested for a magnet, and the other methods have spin only where it found one. Free molecules and solids were relaxed in rev-vdW-DF2 too, in cells and meshes of their own, and each method has one cutoff for them and the slab. Atoms count as bonded within 1.22 times the sum of their covalent radii plus 0.1 Å, and hollows of different stacking aren't told apart. Wavenumbers are with the slab held still, so by the reduced mass the stretch of a bond to one of its atoms is too low, by up to about half where that atom is much the lighter.", "search": "The learned potential PET-MAD relaxed 112 starts, which were made by docking it at random sites. It then tried 64 changes to the lowest. Another learned potential relaxed 144 more starts. DFT relaxed 5 of the proposed structures.", "known_errors": ["Against 9 binding energies of H, O and small molecules on Ru, Rh and Ir, derived from measurements, the mean absolute error was 0.33 eV (29% of the mean size) in rev-vdW-DF2, 0.49 (43%) in r²SCAN+rVV10, 0.33 (29%) in optB88-vdW and 0.29 (25%) in RPBE. In rev-vdW-DF2, all of them were too strong. RPBE's error is mostly that of NH₃ and two alkanes, which it binds too weakly or not at all. In rev-vdW-DF2, 7 differences between them of over 0.2 eV (0.61 on average) were 25% off, and 100% had the right sign. So rev-vdW-DF2 missed our pass mark (0.2 eV and 25%, with differences under 50% off and 85% right in sign). Trends between faces are barely tested. No measured case had a halogen, a precursor or a large ligand, or was on Mo or a compound.", "A random 75 early fragments were searched again, about three times as hard and from another seed. In rev-vdW-DF2 that found a state over 0.1 eV lower (3% of a mean formation energy) in 6 of them, by at most 0.8 eV. The larger ones among them had had about 50 to 65 starts on PET-MAD, where later ones have 112."], "first_starts_that_became_something_else_on_PET-MAD": {"cyclo[CCH2CH]*": 5, "CH2CCH*": 1}, "formation_energy_eV": {"reaction": "3 CH4(g) → CH2CHC* + 4.5 H2(g)", "rev-vdW-DF2": 3.08, "r²SCAN+rVV10": 3.47, "optB88-vdW": 3.03, "RPBE": 4.0, "range": "0.97 eV, 29% of their mean size (0.44 eV without RPBE)", "signs": "agree"}, "in_rev-vdW-DF2": {"bonded": "C to 2 Al and 2 Ti; C to 1 Al (×2)", "bonds_to_the_slab_Å": {"C1–Al(s)": [2.08, 2.23], "C1–Ti(s)": [2.08, 2.22], "C2–Al(s)": [2.3], "C4–Al(s)": [2.2]}, "own_bonds_Å": {"C1–C2": 1.43, "C2–H3": 1.1, "C2–C4": 1.41, "C4–H5": 1.09, "C4–H6": 1.09}, "bader_charge_e": -2.0, "bader_charges_e": {"C1": -1.57, "C2": -0.12, "H3": 0.03, "C4": -0.41, "H5": 0.03, "H6": 0.03}, "work_function_eV": {"clean": 4.29, "with_it": 4.11}, "d_band_centre_of_the_bonded_atoms_when_clean_eV": 1.13, "largest_move_of_a_slab_atom_Å": 0.31, "wavenumbers_cm-1": "98 168 242 250 283 408 552 640 769 885 967 1133 1209 1343 1422 2958 3010 3108", "poses_and_their_eV_above_it_on_the_structures_mesh": [["C to 2 Al and 2 Ti; C to 1 Al (×2)", 0.0], ["C to 2 Al and 2 Ti; C to 1 Ti; C to 1 Al", 0.16]], "structure_Å": "C1 0.00 0.00 0.40; C2 0.45 0.41 1.69; H3 0.08 1.37 2.10; C4 1.53 -0.21 2.35; H5 1.97 0.27 3.23; H6 1.63 -1.29 2.29; Ti(s) 0.12 -1.31 -1.22; Ti(s) 0.08 1.45 -1.29; Al(s) 2.22 0.06 0.28; Al(s) -2.05 0.08 0.07"}, "run_times": ["a search for a fragment's poses with the learned potential PET-MAD (90 atoms): 833 s on 16 vCPUs (Intel Xeon).", "relaxations with a learned potential, and not DFT (90 atoms): 23 s on one shared H100.", "rev-vdW-DF2 relaxation of a slab, 6 runs (84 to 90 atoms): 24 to 580 s each on 16 vCPUs (AMD EPYC, Intel Xeon).", "rev-vdW-DF2 single point on a slab, with a search for lower electronic states, 3 runs (84 to 90 atoms): 22 to 421 s each on 16 vCPUs (AMD EPYC, Intel Xeon).", "r²SCAN+rVV10 single point on a slab, with a search for lower electronic states, 2 runs (84 to 90 atoms): 85 to 144 s each on 16 vCPUs (AMD EPYC).", "optB88-vdW single point on a slab, with a search for lower electronic states, 2 runs (84 to 90 atoms): 35 to 57 s each on 16 vCPUs (AMD EPYC).", "RPBE single point on a slab, with a search for lower electronic states, 2 runs (84 to 90 atoms): 26 to 66 s each on 16 vCPUs (AMD EPYC).", "rev-vdW-DF2 force constants of an adsorbate by finite differences in the DFT code (90 atoms): 431 s on 16 vCPUs (AMD EPYC)."]}